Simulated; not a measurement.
{"formula": "Zn2P2S6", "space_group": "C2/m", "property": "relaxed structure and ground state", "method": {"name": "BEEF-vdW", "program": "VASP 6.6.1", "in_general": "The crystal is relaxed with density functional theory in VASP, a plane-wave PAW code, using BEEF-vdW, a nonlocal van der Waals functional that was trained on molecules, solids and surfaces, with spin. DFT starts from a learned potential's guess (PET-MAD or PET-OMat) where that lies near the starting structure, and from the starting structure too where the guess goes far. A few collinear magnetic orders are tried wherever a moment survives, and the relaxation keeps the starting symmetry unless such an order lowers it. All this is at 0 K, for perfectly ordered crystals, without zero-point energy, spin–orbit coupling or a Hubbard U. VASP gives the energies, forces and stresses, and our own optimiser moves the atoms and the cell, with the stress corrected for the finite cutoff."}, "notes": ["Its formula, as written here, counts as 2 formula units."], "structure": {"cell": {"a": 6.053, "b": 10.469, "c": 7.175, "beta": 106.46}, "sites": [["Zn", "4g", 0, 0.1675, 0], ["P", "4i", 0.4465, 0, 0.8391], ["S", "4i", 0.2512, 0, 0.2344], ["S", "8j", 0.2415, 0.3366, 0.2366]], "relaxed_in": "BEEF-vdW", "starting_structure": "a calculated one from the Materials Project", "before_relaxation": {"space_group": "C2/m", "cell": {"a": 6.011, "b": 10.41, "c": 7.493, "beta": 105.37}, "sites": [["Zn", "4g", 0, 0.167, 0], ["P", "4i", 0.4493, 0, 0.847], ["S", "4i", 0.245, 0, 0.2236], ["S", "8j", 0.2384, 0.3355, 0.2238]]}}, "values": {"volume_Å3_per_atom": 21.8, "density_g_per_cm3": 2.93, "formation_energy_eV_per_atom": -0.42, "band_gap_eV": 1.97, "least_direct_gap_eV": 2.42, "magnetic_order": "none"}, "notes_on_the_results": {"notes": ["Relaxed Zn₂P₂S₆ (its formula unit is taken as ZnPS₃): space group C2/m, 10 atoms in the primitive cell, 21.80 Å³ per atom, 2.93 g/cm³", "Neighbours: Zn has 6 S (4 at 2.60 and 2 at 2.62 Å) [ZnS₆ octahedron, angles 85 to 96°]. P has 3 S at 2.04 Å and 1 P at 2.21 Å. S1 has 1 P at 2.04 Å and 2 Zn at 2.60 Å. S2 has 1 P at 2.04 Å and 2 Zn at 2.60 and 2.62 Å. The shortest Zn–Zn distance is 3.49 Å.", "The strongest bonds, judged by their lengths, form layers, and the shortest contact between those is S–S at 4.14 Å.", "Formation energy: −0.420 eV per atom, from hcp Zn (space group P6_3/mmc), black P (space group Cmce; measured enthalpies usually start from red P or else from white P, which lies higher) and orthorhombic S₈ (space group Fddd).", "Magnetism: no moments survive from a start with parallel spins.", "Band gap (BEEF-vdW): 1.97 eV, indirect, from a point near k = (0.33, 1, −0.4) to Γ. The least direct gap is 2.42 eV, at Γ. Here k is in the reciprocal axes of the conventional cell."]}, "run_times": {"this_calculation": ["VASP, BEEF-vdW single point (10 atoms, 3×3×3 k-mesh, spin-polarised, light settings): 37 s on 16 vCPUs (Intel Xeon).", "The learned potential PET-OMat, finite-difference Hessian to precondition DFT's relaxation, 2 runs (10 atoms): 9 s each on 4 vCPUs (AMD EPYC).", "VASP, BEEF-vdW relaxation, 2 runs (10 atoms): 90 s (3×3×3 k-mesh, 4 steps) and 4.4 min (100 k-points, 3 steps) on 16 vCPUs.", "VASP, BEEF-vdW single point with band energies (10 atoms, 48 k-points, bands at 114 k-points): 2.6 min on 16 vCPUs (AMD EPYC).", "Together these used 2.5 vCPU-hours."]}}